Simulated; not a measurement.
{"material": "monolayer MoS₂ on Ta(100)", "family": "contacts to monolayer semiconductors", "design": {"channel": "MoS2", "contact": "Ta", "face": "(100)"}, "system": "monolayer MoS₂ on Ta(100)", "channel": "MoS₂", "contact": "Ta", "contact_structure": "bcc", "contact_face": "(100)", "method": "One unstrained sheet on a slab of the contact, relaxed in r²SCAN+rVV10 by our DFT code, with 0.1 eV of Gaussian smearing, from a structure that the learned potential PET-MAD had chosen and relaxed. The free sheet's HSE06 band edges, with spin–orbit shifts from r²SCAN in VASP, are placed by the electrostatic potential at the sheet's innermost atoms. The values are the cells' weighted mean.", "check_against_measurements": {"summary": "Against published spectra of 18 monolayers on clean conductors (such as those of Bruix et al.), hole barriers were 0.20 eV off (root mean square, and 0.64 at worst), and the change from one channel to another 0.13 eV off, while three monolayer transistors' electron barriers (Xing et al. and Liu et al.) were 0.16 to 0.63 eV under the calculated ones. The change from one contact to another is much less sure: in those spectra it was 0.23 eV off, no better than predicting no change (0.20), and in devices, mostly of thicker flakes that were calculated as one sheet, it was 0.34 eV off against 0.42, a gain that rests on one laboratory's series, with only 5 of 14 large calculated changes measured at half their size or more. One more measured contact gave no result, as its relaxation didn't settle. A later comparison, with one spectrum each of MoSSe, WSSe, PtTe₂, phosphorene, arsenene and PbI₂ (such as that of Sakano et al.), was worse: their hole barriers were 0.38 eV off (0.73 for phosphorene), and a change of channel 0.41 eV, against 0.73 for predicting none. Beyond those, only the dichalcogenides of Mo and W, PtSe₂, InSe and GaSe were compared. The other properties, the metallic compounds and most of the other contacts weren't.", "properties": {"electron barrier": {"bar": "missed, with an error of 0.23 eV in a change of contact in spectra, against 0.20 for predicting no change, though it met the bar in devices and, over all the spectra, for a change of channel", "least_change_taken_as_resolved": "0.45 eV"}, "hole barrier": {"bar": "missed, with an error of 0.23 eV in a change of contact in spectra, against 0.20 for predicting no change, though it met the bar in devices and, over all the spectra, for a change of channel", "least_change_taken_as_resolved": "0.45 eV"}}, "failed": {"a barrier's change between two contacts, against spectra": "an error in a change of 0.23 eV, against a bar of 0.40 and 0.20 for predicting no change, though it beat that against devices"}}, "limits": "This is an ideal, clean and static contact to an undoped sheet, unlike a metal that is evaporated straight onto one. The free sheet's edges are moved rigidly, which leaves out the contact's screening of the gap and the mixing of their states. Barriers read from transistors can be far lower. Only pure Fe, Co and Ni have spin, and no charge density wave is looked for, though a contact's free top layer can relax into one. The sheet can shift one thin slab's work function by up to about 0.3 eV.", "caution": "Some of these results are doubtful; see the notes after them.", "definitions": "The electron barrier is the sheet's conduction edge less the Fermi level, and the hole barrier the Fermi level less its valence edge. The spacing is between the two facing planes of atoms. The work of separation parts the two without letting either relax.", "free_sheet": {"structure": "2H", "lattice_A": [3.172, 3.172], "ionisation_energy_eV": 6.305, "electron_affinity_eV": 4.228}, "values": {"electron_barrier_eV": 0.959, "hole_barrier_eV": 1.119, "work_function_of_slab_underside_eV": 3.916, "vacuum_level_change_on_adding_sheet_eV": 1.146, "rigid_work_of_separation_J_per_m2": 4.007, "spacing_between_outer_planes_A": 2.021}, "cells": [{"contact_thickness": "5 planes", "contact_strains": [0.0209, -0.0177], "area_A2": 130.73, "weight": 0.5, "values": {"electron_barrier_eV": 0.894, "hole_barrier_eV": 1.184, "work_function_of_slab_underside_eV": 3.905, "vacuum_level_change_on_adding_sheet_eV": 1.094, "rigid_work_of_separation_J_per_m2": 3.594, "spacing_between_outer_planes_A": 2.046}, "largest_force_eV_per_A": 0.036, "structure_from_learned_potential": {"cell_A": [[-9.517, 0.0, 0.0], [4.758, -13.736, 0.0], [0.0, 0.0, 25.908]], "symbols": ["Mo", "S", "S", "Mo", "S", "S", "Mo", "S", "S", "Mo", "S", "S", "Mo", "S", "S", "Mo", "S", "S", "Mo", "S", "S", "Mo", "S", "S", "Mo", "S", "S", "Mo", "S", "S", "Mo", "S", "S", "Mo", "S", "S", "Mo", "S", "S", "Mo", "S", "S", "Mo", "S", "S", "Ta", "Ta", "Ta", "Ta", "Ta", "Ta", "Ta", "Ta", "Ta", "Ta", "Ta", "Ta", "Ta", "Ta", "Ta", "Ta", "Ta", "Ta", "Ta", "Ta", "Ta", "Ta", "Ta", "Ta", "Ta", "Ta", "Ta", "Ta", "Ta", "Ta", "Ta", "Ta", "Ta", "Ta", "Ta", "Ta", "Ta", "Ta", "Ta", "Ta", "Ta", "Ta", "Ta", "Ta", "Ta", "Ta", "Ta", "Ta", "Ta", "Ta", "Ta", "Ta", "Ta", "Ta", "Ta", "Ta", "Ta", "Ta", "Ta", "Ta"], "positions_A": [[-8.485, -14.301, 17.164], [-8.399, -12.478, 18.706], [-8.523, -12.476, 15.49], [-9.979, -11.52, 17.22], [-9.962, -9.69, 18.773], [-9.994, -9.65, 15.697], [-11.645, -8.786, 17.276], [-11.554, -6.967, 18.849], [-11.625, -6.91, 15.786], [-13.218, -5.988, 17.392], [-13.188, -4.17, 18.908], [-13.39, -4.294, 15.729], [-5.27, -14.291, 17.143], [-5.31, -12.476, 18.696], [-5.26, -12.438, 15.496], [-6.859, -11.529, 17.144], [-6.797, -9.788, 18.777], [-6.758, -9.636, 15.479], [-8.298, -8.794, 17.242], [-8.331, -6.972, 18.819], [-8.246, -6.946, 15.729], [-9.93, -6.054, 17.283], [-10.042, -4.204, 18.803], [-9.983, -4.231, 15.716], [-11.672, -3.347, 17.225], [-11.63, -1.45, 18.696], [-11.657, -1.533, 15.604], [-2.131, -14.296, 17.238], [-2.086, -12.43, 18.77], [-2.073, -12.441, 15.673], [-3.698, -11.528, 17.217], [-3.666, -9.751, 18.827], [-3.628, -9.716, 15.626], [-5.22, -8.877, 17.269], [-5.252, -7.032, 18.808], [-4.824, -6.869, 14.251], [-6.756, -6.018, 17.326], [-6.885, -4.193, 18.822], [-7.095, -4.496, 14.275], [-8.455, -3.243, 17.305], [-8.496, -1.404, 18.787], [-8.366, -1.508, 15.555], [-5.279, -3.319, 17.356], [-5.273, -1.413, 18.797], [-5.433, -1.58, 15.579], [-7.055, -2.216, 13.448], [0.049, -13.786, 13.514], [-4.733, -4.57, 13.323], [-2.348, -2.289, 13.267], [0.036, -0.074, 13.52], [-4.86, -9.181, 13.499], [-2.449, -6.868, 13.301], [0.044, -4.54, 13.296], [-2.388, -11.44, 13.388], [-0.066, -9.158, 13.302], [2.317, -6.835, 13.378], [2.484, -11.458, 13.719], [-2.364, -13.694, 11.864], [0.011, -11.463, 11.889], [-4.728, -2.252, 11.798], [-2.358, 0.024, 11.886], [-4.758, -11.476, 11.877], [-4.791, -6.888, 11.687], [-2.37, -4.601, 11.794], [0.021, -2.276, 11.817], [-2.412, -9.161, 11.827], [-0.019, -6.857, 11.81], [-7.125, -4.563, 11.691], [2.345, -9.195, 11.838], [-2.379, -11.447, 10.113], [0.0, -9.158, 10.113], [-4.758, 0.0, 10.113], [2.379, -11.447, 10.113], [-4.758, -9.158, 10.113], [-4.758, -4.579, 10.113], [-2.379, -2.289, 10.113], [0.0, 0.0, 10.113], [-2.379, -6.868, 10.113], [0.0, -4.579, 10.113], [-7.138, -2.289, 10.113], [2.379, -6.868, 10.113], [-2.379, -9.158, 8.436], [0.0, -6.868, 8.436], [0.0, -11.447, 8.436], [2.379, -9.158, 8.436], [-4.758, -6.868, 8.436], [-4.758, -2.289, 8.436], [-2.379, 0.0, 8.436], [-4.758, -11.447, 8.436], [-2.379, -4.579, 8.436], [0.0, -2.289, 8.436], [-7.138, 0.0, 8.436], [-7.138, -4.579, 8.436], [-2.379, -6.868, 7.0], [0.0, -4.579, 7.0], [0.0, -9.158, 7.0], [2.379, -6.868, 7.0], [-4.758, -4.579, 7.0], [-4.758, 0.0, 7.0], [2.379, -11.447, 7.0], [-4.758, -9.158, 7.0], [-2.379, -2.289, 7.0], [0.0, 0.0, 7.0], [-2.379, -11.447, 7.0], [-7.138, -2.289, 7.0]]}, "structure_after_dft": {"cell_A": [[-9.517, 0.0, 0.0], [4.758, -13.736, 0.0], [0.0, 0.0, 25.908]], "symbols": ["Mo", "S", "S", "Mo", "S", "S", "Mo", "S", "S", "Mo", "S", "S", "Mo", "S", "S", "Mo", "S", "S", "Mo", "S", "S", "Mo", "S", "S", "Mo", "S", "S", "Mo", "S", "S", "Mo", "S", "S", "Mo", "S", "S", "Mo", "S", "S", "Mo", "S", "S", "Mo", "S", "S", "Ta", "Ta", "Ta", "Ta", "Ta", "Ta", "Ta", "Ta", "Ta", "Ta", "Ta", "Ta", "Ta", "Ta", "Ta", "Ta", "Ta", "Ta", "Ta", "Ta", "Ta", "Ta", "Ta", "Ta", "Ta", "Ta", "Ta", "Ta", "Ta", "Ta", "Ta", "Ta", "Ta", "Ta", "Ta", "Ta", "Ta", "Ta", "Ta", "Ta", "Ta", "Ta", "Ta", "Ta", "Ta", "Ta", "Ta", "Ta", "Ta", "Ta", "Ta", "Ta", "Ta", "Ta", "Ta", "Ta", "Ta", "Ta", "Ta", "Ta"], "positions_A": [[-8.502, -14.32, 17.146], [-8.423, -12.496, 18.684], [-8.547, -12.498, 15.475], [-10.013, -11.545, 17.198], [-9.978, -9.726, 18.766], [-10.031, -9.682, 15.675], [-11.623, -8.806, 17.262], [-11.558, -6.985, 18.84], [-11.643, -6.922, 15.798], [-13.25, -6.005, 17.402], [-13.188, -4.186, 18.894], [-13.391, -4.334, 15.707], [-5.279, -14.331, 17.132], [-5.305, -12.505, 18.67], [-5.256, -12.499, 15.502], [-6.861, -11.588, 17.116], [-6.803, -9.815, 18.72], [-6.786, -9.707, 15.46], [-8.342, -8.839, 17.21], [-8.332, -7.019, 18.801], [-8.255, -6.979, 15.68], [-9.934, -6.083, 17.273], [-10.008, -4.22, 18.788], [-9.966, -4.264, 15.726], [-11.652, -3.357, 17.225], [-11.645, -1.462, 18.687], [-11.666, -1.568, 15.627], [-2.139, -14.29, 17.222], [-2.106, -12.447, 18.757], [-2.066, -12.466, 15.619], [-3.698, -11.571, 17.182], [-3.703, -9.759, 18.764], [-3.656, -9.714, 15.623], [-5.269, -8.831, 17.225], [-5.253, -7.062, 18.846], [-4.794, -6.878, 14.22], [-6.742, -6.097, 17.299], [-6.867, -4.288, 18.842], [-7.137, -4.463, 14.243], [-8.387, -3.315, 17.289], [-8.486, -1.46, 18.755], [-8.355, -1.553, 15.57], [-5.293, -3.397, 17.347], [-5.297, -1.463, 18.763], [-5.45, -1.613, 15.59], [-7.082, -2.162, 13.409], [0.057, -13.81, 13.484], [-4.74, -4.54, 13.329], [-2.362, -2.312, 13.286], [0.05, -0.085, 13.475], [-4.844, -9.194, 13.457], [-2.413, -6.851, 13.307], [0.008, -4.555, 13.29], [-2.439, -11.432, 13.338], [-0.068, -9.141, 13.276], [2.331, -6.837, 13.362], [2.449, -11.491, 13.647], [-2.36, -13.705, 11.814], [-0.003, -11.473, 11.867], [-4.719, -2.269, 11.785], [-2.363, 0.022, 11.863], [-4.774, -11.47, 11.847], [-4.777, -6.885, 11.692], [-2.375, -4.597, 11.77], [-0.002, -2.282, 11.794], [-2.394, -9.147, 11.799], [-0.015, -6.858, 11.788], [-7.136, -4.559, 11.7], [2.33, -9.183, 11.838], [-2.379, -11.447, 10.131], [0.0, -9.158, 10.131], [-4.758, 0.0, 10.131], [2.379, -11.447, 10.131], [-4.758, -9.158, 10.131], [-4.758, -4.579, 10.131], [-2.379, -2.289, 10.131], [0.0, 0.0, 10.131], [-2.379, -6.868, 10.131], [0.0, -4.579, 10.131], [-7.138, -2.289, 10.131], [2.379, -6.868, 10.131], [-2.379, -9.158, 8.468], [0.0, -6.868, 8.468], [0.0, -11.447, 8.468], [2.379, -9.158, 8.468], [-4.758, -6.868, 8.468], [-4.758, -2.289, 8.468], [-2.379, 0.0, 8.468], [-4.758, -11.447, 8.468], [-2.379, -4.579, 8.468], [0.0, -2.289, 8.468], [-7.138, 0.0, 8.468], [-7.138, -4.579, 8.468], [-2.379, -6.868, 7.04], [0.0, -4.579, 7.04], [0.0, -9.158, 7.04], [2.379, -6.868, 7.04], [-4.758, -4.579, 7.04], [-4.758, 0.0, 7.04], [2.379, -11.447, 7.04], [-4.758, -9.158, 7.04], [-2.379, -2.289, 7.04], [0.0, 0.0, 7.04], [-2.379, -11.447, 7.04], [-7.138, -2.289, 7.04]]}}, {"contact_thickness": "6 planes", "contact_strains": [0.0209, -0.0177], "area_A2": 130.73, "weight": 0.5, "values": {"electron_barrier_eV": 1.023, "hole_barrier_eV": 1.054, "work_function_of_slab_underside_eV": 3.926, "vacuum_level_change_on_adding_sheet_eV": 1.198, "rigid_work_of_separation_J_per_m2": 4.419, "spacing_between_outer_planes_A": 1.997}, "largest_force_eV_per_A": 0.018, "structure_from_learned_potential": {"cell_A": [[-9.517, 0.0, 0.0], [4.758, -13.736, 0.0], [0.0, 0.0, 27.712]], "symbols": ["Mo", "S", "S", "Mo", "S", "S", "Mo", "S", "S", "Mo", "S", "S", "Mo", "S", "S", "Mo", "S", "S", "Mo", "S", "S", "Mo", "S", "S", "Mo", "S", "S", "Mo", "S", "S", "Mo", "S", "S", "Mo", "S", "S", "Mo", "S", "S", "Mo", "S", "S", "Mo", "S", "S", "Ta", "Ta", "Ta", "Ta", "Ta", "Ta", "Ta", "Ta", "Ta", "Ta", "Ta", "Ta", "Ta", "Ta", "Ta", "Ta", "Ta", "Ta", "Ta", "Ta", "Ta", "Ta", "Ta", "Ta", "Ta", "Ta", "Ta", "Ta", "Ta", "Ta", "Ta", "Ta", "Ta", "Ta", "Ta", "Ta", "Ta", "Ta", "Ta", "Ta", "Ta", "Ta", "Ta", "Ta", "Ta", "Ta", "Ta", "Ta", "Ta", "Ta", "Ta", "Ta", "Ta", "Ta", "Ta", "Ta", "Ta", "Ta", "Ta", "Ta", "Ta", "Ta", "Ta", "Ta", "Ta", "Ta", "Ta", "Ta", "Ta", "Ta", "Ta", "Ta"], "positions_A": [[-8.026, -14.468, 18.962], [-7.996, -12.628, 20.438], [-8.152, -12.78, 17.19], [-9.603, -11.823, 18.886], [-9.606, -9.918, 20.399], [-9.611, -9.867, 17.39], [-11.319, -8.982, 18.925], [-11.174, -7.23, 20.563], [-11.305, -7.092, 17.46], [-12.828, -6.233, 19.148], [-12.824, -4.421, 20.712], [-13.097, -4.514, 17.544], [-4.84, -14.61, 18.84], [-4.855, -12.668, 20.274], [-4.841, -12.719, 17.269], [-6.518, -11.722, 18.794], [-6.402, -10.0, 20.425], [-6.429, -9.865, 17.15], [-7.903, -8.975, 18.916], [-8.001, -7.22, 20.551], [-7.881, -7.102, 17.443], [-9.585, -6.296, 18.995], [-9.686, -4.439, 20.531], [-9.661, -4.404, 17.508], [-11.368, -3.518, 19.0], [-11.195, -1.652, 20.47], [-11.318, -1.752, 17.343], [-1.704, -14.497, 19.004], [-1.697, -12.622, 20.454], [-1.532, -12.819, 17.211], [-3.178, -11.728, 18.806], [-3.296, -10.001, 20.437], [-3.245, -9.889, 17.162], [-4.842, -9.1, 18.904], [-4.876, -7.315, 20.518], [-4.744, -6.892, 15.964], [-6.415, -6.246, 19.112], [-6.517, -4.474, 20.677], [-7.082, -4.55, 15.873], [-7.99, -3.484, 19.093], [-8.077, -1.627, 20.539], [-7.848, -1.814, 17.382], [-4.923, -3.61, 19.208], [-4.856, -1.626, 20.503], [-4.764, -2.186, 15.947], [-7.121, -2.255, 14.99], [-0.038, -13.62, 15.157], [-4.676, -4.55, 15.098], [-2.404, -2.245, 14.978], [-0.007, -0.084, 15.08], [-4.798, -9.217, 15.228], [-2.376, -6.888, 15.012], [0.067, -4.556, 14.991], [-2.445, -11.443, 15.237], [-0.006, -9.184, 14.994], [2.388, -6.866, 15.033], [2.408, -11.456, 15.249], [-2.409, -13.678, 13.492], [-0.009, -11.416, 13.519], [-4.759, -2.256, 13.348], [-2.373, 0.032, 13.51], [-4.77, -11.479, 13.543], [-4.758, -6.89, 13.368], [-2.367, -4.585, 13.491], [0.002, -2.312, 13.45], [-2.385, -9.178, 13.508], [0.009, -6.861, 13.481], [-7.105, -4.581, 13.323], [2.371, -9.199, 13.489], [-2.379, -11.447, 11.819], [0.0, -9.158, 11.819], [-4.758, 0.0, 11.819], [2.379, -11.447, 11.819], [-4.758, -9.158, 11.819], [-4.758, -4.579, 11.819], [-2.379, -2.289, 11.819], [0.0, 0.0, 11.819], [-2.379, -6.868, 11.819], [0.0, -4.579, 11.819], [-7.138, -2.289, 11.819], [2.379, -6.868, 11.819], [-2.379, -9.158, 10.103], [0.0, -6.868, 10.103], [0.0, -11.447, 10.103], [2.379, -9.158, 10.103], [-4.758, -6.868, 10.103], [-4.758, -2.289, 10.103], [-2.379, 0.0, 10.103], [-4.758, -11.447, 10.103], [-2.379, -4.579, 10.103], [0.0, -2.289, 10.103], [-7.138, 0.0, 10.103], [-7.138, -4.579, 10.103], [-2.379, -6.868, 8.439], [0.0, -4.579, 8.439], [0.0, -9.158, 8.439], [2.379, -6.868, 8.439], [-4.758, -4.579, 8.439], [-4.758, 0.0, 8.439], [2.379, -11.447, 8.439], [-4.758, -9.158, 8.439], [-2.379, -2.289, 8.439], [0.0, 0.0, 8.439], [-2.379, -11.447, 8.439], [-7.138, -2.289, 8.439], [-2.379, -4.579, 7.0], [0.0, -2.289, 7.0], [0.0, -6.868, 7.0], [-7.138, -4.579, 7.0], [-4.758, -2.289, 7.0], [0.0, -11.447, 7.0], [2.379, -9.158, 7.0], [-4.758, -6.868, 7.0], [-2.379, 0.0, 7.0], [-4.758, -11.447, 7.0], [-2.379, -9.158, 7.0], [-7.138, 0.0, 7.0]]}, "structure_after_dft": {"cell_A": [[-9.517, 0.0, 0.0], [4.758, -13.736, 0.0], [0.0, 0.0, 27.712]], "symbols": ["Mo", "S", "S", "Mo", "S", "S", "Mo", "S", "S", "Mo", "S", "S", "Mo", "S", "S", "Mo", "S", "S", "Mo", "S", "S", "Mo", "S", "S", "Mo", "S", "S", "Mo", "S", "S", "Mo", "S", "S", "Mo", "S", "S", "Mo", "S", "S", "Mo", "S", "S", "Mo", "S", "S", "Ta", "Ta", "Ta", "Ta", "Ta", "Ta", "Ta", "Ta", "Ta", "Ta", "Ta", "Ta", "Ta", "Ta", "Ta", "Ta", "Ta", "Ta", "Ta", "Ta", "Ta", "Ta", "Ta", "Ta", "Ta", "Ta", "Ta", "Ta", "Ta", "Ta", "Ta", "Ta", "Ta", "Ta", "Ta", "Ta", "Ta", "Ta", "Ta", "Ta", "Ta", "Ta", "Ta", "Ta", "Ta", "Ta", "Ta", "Ta", "Ta", "Ta", "Ta", "Ta", "Ta", "Ta", "Ta", "Ta", "Ta", "Ta", "Ta", "Ta", "Ta", "Ta", "Ta", "Ta", "Ta", "Ta", "Ta", "Ta", "Ta", "Ta", "Ta", "Ta"], "positions_A": [[-8.156, -14.615, 18.968], [-8.032, -12.737, 20.404], [-8.194, -12.857, 17.217], [-9.626, -11.826, 18.88], [-9.62, -9.982, 20.416], [-9.645, -9.956, 17.335], [-11.274, -9.083, 18.892], [-11.218, -7.316, 20.526], [-11.325, -7.158, 17.441], [-12.916, -6.307, 19.12], [-12.856, -4.532, 20.709], [-13.124, -4.57, 17.516], [-4.881, -14.65, 18.878], [-4.883, -12.756, 20.325], [-4.867, -12.863, 17.263], [-6.479, -11.878, 18.778], [-6.421, -10.082, 20.357], [-6.436, -9.987, 17.153], [-7.98, -9.091, 18.871], [-7.978, -7.292, 20.475], [-7.919, -7.175, 17.41], [-9.624, -6.352, 18.985], [-9.704, -4.526, 20.556], [-9.665, -4.481, 17.529], [-11.364, -3.626, 19.015], [-11.27, -1.727, 20.474], [-11.358, -1.853, 17.396], [-1.692, -14.652, 19.022], [-1.718, -12.726, 20.421], [-1.559, -12.89, 17.247], [-3.271, -11.873, 18.793], [-3.32, -10.074, 20.373], [-3.268, -10.003, 17.163], [-4.865, -9.131, 18.852], [-4.918, -7.399, 20.518], [-4.724, -6.931, 15.931], [-6.351, -6.298, 19.023], [-6.546, -4.586, 20.677], [-7.122, -4.541, 15.894], [-8.026, -3.575, 19.118], [-8.093, -1.711, 20.553], [-7.88, -1.911, 17.399], [-4.946, -3.695, 19.211], [-4.91, -1.757, 20.598], [-4.735, -2.154, 15.918], [-7.118, -2.234, 14.996], [-0.03, -13.591, 15.081], [-4.69, -4.553, 15.129], [-2.377, -2.268, 14.98], [-0.002, -0.049, 14.989], [-4.792, -9.248, 15.189], [-2.359, -6.876, 14.995], [0.042, -4.565, 14.99], [-2.443, -11.489, 15.169], [0.002, -9.133, 14.968], [2.4, -6.88, 15.025], [2.407, -11.506, 15.181], [-2.406, -13.692, 13.448], [-0.009, -11.419, 13.468], [-4.745, -2.257, 13.353], [-2.371, 0.024, 13.455], [-4.77, -11.462, 13.485], [-4.745, -6.899, 13.368], [-2.369, -4.577, 13.468], [-0.002, -2.317, 13.427], [-2.38, -9.185, 13.485], [0.003, -6.848, 13.446], [-7.122, -4.579, 13.341], [2.369, -9.199, 13.484], [-2.379, -11.447, 11.82], [0.0, -9.158, 11.82], [-4.758, 0.0, 11.82], [2.379, -11.447, 11.82], [-4.758, -9.158, 11.82], [-4.758, -4.579, 11.82], [-2.379, -2.289, 11.82], [0.0, 0.0, 11.82], [-2.379, -6.868, 11.82], [0.0, -4.579, 11.82], [-7.138, -2.289, 11.82], [2.379, -6.868, 11.82], [-2.379, -9.158, 10.109], [0.0, -6.868, 10.109], [0.0, -11.447, 10.109], [2.379, -9.158, 10.109], [-4.758, -6.868, 10.109], [-4.758, -2.289, 10.109], [-2.379, 0.0, 10.109], [-4.758, -11.447, 10.109], [-2.379, -4.579, 10.109], [0.0, -2.289, 10.109], [-7.138, 0.0, 10.109], [-7.138, -4.579, 10.109], [-2.379, -6.868, 8.475], [0.0, -4.579, 8.475], [0.0, -9.158, 8.475], [2.379, -6.868, 8.475], [-4.758, -4.579, 8.475], [-4.758, 0.0, 8.475], [2.379, -11.447, 8.475], [-4.758, -9.158, 8.475], [-2.379, -2.289, 8.475], [0.0, 0.0, 8.475], [-2.379, -11.447, 8.475], [-7.138, -2.289, 8.475], [-2.379, -4.579, 7.034], [0.0, -2.289, 7.034], [0.0, -6.868, 7.034], [-7.138, -4.579, 7.034], [-4.758, -2.289, 7.034], [0.0, -11.447, 7.034], [2.379, -9.158, 7.034], [-4.758, -6.868, 7.034], [-2.379, 0.0, 7.034], [-4.758, -11.447, 7.034], [-2.379, -9.158, 7.034], [-7.138, 0.0, 7.034]]}}], "notes_on_the_results": {"notes": ["in the first cell, the atoms of the sheet's lowest plane lie from 0.83 to 2.41 Å over the contact's top plane, and the barriers are means over places that differ by up to 0.72 eV", "in the second cell, the atoms of the sheet's lowest plane lie from 0.84 to 2.47 Å over the contact's top plane, and the barriers are means over places that differ by up to 0.83 eV", "a bond in the sheet has changed by over 10%, so the barriers only say where the free sheet's edges would lie"]}, "run_times": ["starting structure from the learned potential PET-MAD, 2 runs (105 to 117 atoms): 104 s each on 16 vCPUs (AMD EPYC).", "r²SCAN+rVV10 relaxation in our DFT code, 2 runs (105 to 117 atoms): 505 to 715 s each on 60 vCPUs (AMD EPYC).", "r²SCAN+rVV10 single point in our DFT code, 2 runs (105 to 117 atoms): 109 to 141 s each on 60 vCPUs (AMD EPYC).", "r²SCAN+rVV10 single points on the whole and its two parts in our DFT code, 2 runs (105 to 117 atoms): 156 to 161 s each on 60 vCPUs (AMD EPYC)."]}